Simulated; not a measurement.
{"formula": "CaYCo4P4", "space_group": "P4/mmm", "property": "magnetic moments under pressure", "method": {"name": "r²SCAN, from cells of slightly less and more volume with the shape and atoms relaxed, at 0 K", "program": "dft", "known_error": "In our tests of r²SCAN on three strongly magnetic metals, the net moment's fall with pressure was within 12% of the measured one in two of them, but three times too small in YFe₂, and in 29 crystals whose d ln m/d ln V was 1 or more, another meta-GGA found no magnetic order in half, and typically differed by a factor of two in the rest."}, "notes": ["The remaining notes are on the crystal's structure and ground state.", "r²SCAN can give a metal moments that are too large, or that the real one lacks, and can choose the wrong order."], "structure": {"cell": {"a": 3.84, "c": 9.391}, "sites": [["Ca", "1a", 0, 0, 0], ["Y", "1d", 0.5, 0.5, 0.5], ["Co", "4i", 0, 0.5, 0.2524], ["P", "2g", 0, 0, 0.3698], ["P", "2h", 0.5, 0.5, 0.1315]], "relaxed_in": "r²SCAN", "starting_structure": "a guess, made by putting other elements into another crystal's structure, and relaxing or resizing it with learned potentials"}, "values": {"log_moment_slope_with_log_volume": 0.81, "hydrostatic_bulk_modulus_GPa": 128}, "ground_state": {"method": "r²SCAN", "program": "dft", "energy_above_hull_meV_per_atom": 0, "magnetic_order": "ferromagnetic"}, "notes_on_the_results": {"notes": ["With 2% less and more volume (steps of 0.02 in ln V), and the shape and atoms relaxed, in the same magnetic order, the pressure changes by +2.77 and −2.36 GPa, which is a bulk modulus of 128 GPa. Each 1% of volume changes a by 0.26% and c by 0.48%.", "The integral of the spin density's size, which is 0.38 μB per atom, changes by −1.62% when squeezed and by +1.63% when stretched, so d ln m/d ln V is 0.81. The net moment changes by −0.063 and +0.069 μB per formula unit."]}, "run_times": {"this_property": ["r²SCAN relaxation in a fixed cell, 7 runs (10 atoms, 648 k-points, spin-polarised): from 17 s (3 steps) to 34 s (4 steps) on 16 vCPUs, summing to 2.6 min."]}}